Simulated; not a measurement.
{"formula": "La2ZnTi2O8", "space_group": "P-4m2", "property": "relaxed structure and formation energy", "method": {"name": "r²SCAN", "program": "dft", "known_error": "On oxides and halides in our tests, it missed measured formation enthalpies by 0.07 eV per atom and volumes by 1% on average. Its competing phases and elements may have used any of our builds. Put on one zero, their energies agreed within 0.13 meV per atom in nine of ten, but about one magnetic run in fifty ended in another state."}, "notes": ["A learned potential took the relaxation's first steps, and DFT finished it. No distortion of lower symmetry was looked for, except any that an order of spins or orbitals brings, so the crystal may be unstable against one.", "The hull is built from a list of measured and predicted phases of these elements, in the same method. Most of those were relaxed by a learned potential and then loosely by DFT, which in a few left the potential's cell as it was.", "In our tests the cohesive energies of 22 transition metals missed by 0.4 eV per atom on average, and a compound carries its elements' errors in proportion.", "A label such as O1 counts that element's sites, in the structure's order.", "Our list of phases has no other structure of this formula, so none was compared.", "The relaxed crystal is itself among the listed phases, one from the Materials Project.", "The gap in r²SCAN is typically 20 to 30% too narrow, by our tests."], "structure": {"cell": {"a": 3.69, "c": 12.695}, "sites": [["La", "2g", 0, 0.5, 0.3844], ["Zn", "1a", 0, 0, 0], ["Ti", "2g", 0, 0.5, 0.7942], ["O", "2e", 0, 0, 0.2454], ["O", "2f", 0.5, 0.5, 0.2502], ["O", "2g", 0, 0.5, 0.5741], ["O", "2g", 0, 0.5, 0.9353]], "relaxed_in": "r²SCAN", "before_relaxation": {"source": "a calculated one from the Materials Project", "space_group": "P-4m2", "cell": {"a": 3.723, "c": 12.786}, "sites": [["La", "2g", 0, 0.5, 0.3862], ["Zn", "1a", 0, 0, 0], ["Ti", "2g", 0, 0.5, 0.7903], ["O", "2e", 0, 0, 0.25], ["O", "2f", 0.5, 0.5, 0.2535], ["O", "2g", 0, 0.5, 0.5728], ["O", "2g", 0, 0.5, 0.9319]]}}, "values": {"formation_energy_eV_per_atom": -3.241, "energy_above_hull_meV_per_atom": 90, "cohesive_energy_eV_per_atom": 6.43, "band_gap_eV": 2.74, "gap_is_direct": false, "least_direct_gap_eV": 2.96, "density_g_per_cm3": 5.45, "volume_Å3_per_atom": 13.29, "magnetic_order": "none", "dimensions_of_bonding": 3, "is_polar": false, "nearest_neighbours_Å": {"Ti–O": 1.79, "Zn–O": 2.02, "La–O": 2.41}, "neighbours": {"La": "9 O at 2.41 to 2.66 Å", "Zn": "4 O at 2.02 Å [ZnO₄, with angles of 100 and 132°]", "Ti": "6 O (5 at 1.79 to 1.93 and 1 at 2.79 Å) [TiO₅ square pyramid]", "O1 and O2": "2 Ti at 1.91 to 1.93 Å (146 to 150° apart) and 2 La at 2.51 to 2.55 Å", "O3": "5 La (1 at 2.41 and 4 at 2.66 Å) and 1 Ti at 2.79 Å", "O4": "1 Ti at 1.79 Å and 2 Zn at 2.02 Å"}, "shortest_distances_of_other_pairs_Å": {"Zn–Ti": 3.2, "La–Ti": 3.46, "La–La": 3.69, "Zn–Zn": 3.69, "Ti–Ti": 3.69}, "lowest_mixture_of_other_formulas": [{"formula": "La2Ti2O7", "space_group": "P2_1", "share_of_atoms": 0.846, "formation_energy_eV_per_atom": -3.639, "structure_is_from": "the Materials Project"}, {"formula": "ZnO", "space_group": "P6_3mc", "share_of_atoms": 0.154, "formation_energy_eV_per_atom": -1.636, "structure_is_from": "the Materials Project"}], "energy_above_that_mixture_meV_per_atom": 90}, "notes_on_the_results": {"notes": ["Through its 9 O, La shares faces with 4 La and 4 Ti, edges with 4 La, and corners with 4 La and 1 Ti. Through its 4 O, Zn shares corners with 4 Zn (Zn–O–Zn 132°) and 4 Ti. Through its 6 O, Ti shares faces with 4 La, and corners with 1 La, 2 Zn and 4 Ti (Ti–O–Ti 146 to 150°).", "The formation energy is relative to double hcp La, hcp Zn, ω-Ti (lower in r²SCAN than its usual form) and O₂ molecules.", "No moments survive from a start with parallel spins.", "The band gap is indirect, from M to Z. The least direct gap lies at Γ."]}, "run_times": {"relaxation_and_ground_state": ["The learned potential PET-MAD, first guess at the structure, which DFT may not use (13 atoms): 16 s on 4 vCPUs (AMD EPYC).", "r²SCAN single point, 2 runs (13 atoms): 13 s (50 k-points, spin-polarised) and 14 s (196 k-points) on 4 vCPUs (AMD EPYC).", "r²SCAN relaxation (13 atoms, 50 k-points, 7 steps): 17 s on 4 vCPUs (AMD EPYC).", "r²SCAN single point with band energies, 2 runs (13 atoms, 50 k-points): 10 s (bands at 9 k-points) and 15 s (bands at 45 k-points) on 4 vCPUs (AMD EPYC).", "Together these used 5.7 vCPU-minutes."]}}